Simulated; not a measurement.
{"molecule": "MeNO2", "what": "The cross section and rate for the ionisation of nitromethane by electrons, with its polarisability, in the gas", "formula": "CH3NO2", "smiles": "C[N+]([O-])=O", "about": "Each species is calculated as one molecule in vacuum, in its lowest form found. Molecules are chosen to fill series, and some have never been made.", "series": ["The ions of the nitryl compounds XNO2, in the gas"], "method": {"structure": "The lowest form found of the neutral, a singlet, from starts that the learned potential OrbMol-v2 proposed. It was relaxed in ωB97X-D3(BJ), in PySCF.", "cross_section": "The binary-encounter-Bethe (BEB) model of Kim and Rudd (Phys. Rev. A 50, 3954), a formula with no fitted constant, on the binding and kinetic energies of Hartree–Fock orbitals from PySCF 2.15.1. Those are in def2-TZVP. The level with the largest share (99%) of the orbital that ωB97X-D3(BJ)'s ion lacks is moved to ωB97M-V's vertical ionisation energy, as is any that lies above that, and the others keep Hartree–Fock's energies, which are often too deep. The rates depend strongly on those levels, so they're rougher than the peak. It's the total over all the ions that a collision gives, but leaves out excitation followed by autoionisation. Orbitals of like energies are listed together.", "on_G₀W₀'s_levels": "The same sum, on ωB97X-D3(BJ)'s orbitals in that basis, with their binding energies from PySCF's G₀W₀ (density-fitted, by analytic continuation), and with no level moved. Each estimates a band of the photoelectron spectrum, without spin–orbit coupling, though beyond about 20 eV a real band often breaks up into satellites. Levels that DFT puts deeper than 40 eV only keep DFT's energies, and are marked so. A level's make-up is Löwdin's, in the free atoms' orbitals.", "dipole_and_polarisability": "ωB97M-V without its VV10 term, in PySCF, with all electrons in x2c-TZVPPall and diffuse functions. The polarisability is the electronic part alone, from the dipole in small static fields."}, "checks_against_measurements": ["On 13 measured peak cross sections of main-group molecules (etchants, CO2 and halides of Si, Ga, Ge and Sn), BEB on Hartree–Fock's levels is off by a mean of 1.54 Å² (20.6%), and it misses the limits that were set beforehand (20% in values, 50% in their differences, and 85% of those with the right sign). Its mean signed error is -9.8%, and its largest is 3.71 Å². Its differences between related molecules are 38% off, and 10 of the 11 that are clearly not zero have the right sign. On those 13, BEB on G₀W₀'s levels is off by 22.7%, and misses the limits too. On 7 more (alcohols, oxides of nitrogen and C2H2), which are too few to judge, the two are off by 12.5% and 20.6%, or 16.1% and 19.5% with a rough value for SiMe4.", "The rates, and the cross sections away from the peak, aren't checked.", "On 240 measured photoelectron bands up to 20 eV, of 50 small closed-shell molecules with no metal (matched in order), G₀W₀ is off by a mean of 0.24 eV (1.6%) and at most 1.0 eV, which passes the limit of 3% that was set beforehand. On 58 measured first bands of closed shells, many with heavy atoms, G₀W₀ is off by a mean of 0.15 eV (1.3%) and at most 0.5 eV, which passes the limit of 3% that was set beforehand. Radicals' aren't checked.", "On 16 measured polarisabilities (of hydrides, halides, three metallocenes and OsO4), ωB97M-V is off by a mean of 0.31 Å³ (3.6%), which passes the limit of 6% that was set beforehand, as do its trends. Its mean signed error is -2.2%, and its largest is 0.93 Å³. Its differences between related molecules are 11% off, and 23 of the 23 that are clearly not zero have the right sign."], "vertical_ionisation_energy_eV": {"ωB97M-V": 11.45, "PBE0-D3(BJ)": 11.35, "r²SCAN-D4": 11.17, "B2GP-PLYP-D3(BJ)": 11.66, "CCSD(T)": 11.53}, "Hartree–Fock_orbitals_[binding_eV,kinetic_eV,electrons]": [[12.5, 62.5, 2], [13.5, 66.5, 4, "moved to the ionisation energy"], [16.4, 34.6, 2], [17.1, 33.6, 2], [20.1, 66.4, 2], [20.2, 42.8, 2], [20.7, 53.1, 2], [23.6, 64.9, 2], [30.0, 48.1, 2], [38.4, 77.2, 2], [44.0, 68.9, 2], [307.8, 435.9, 2], [431.3, 602.2, 2], [560.6, 794.5, 4]], "BEB_cross_section_Å²": {"12 eV": 0.064, "15 eV": 0.563, "20 eV": 1.57, "30 eV": 3.7, "50 eV": 5.92, "70 eV": 6.71, "100 eV": 6.92, "200 eV": 5.95, "500 eV": 3.71, "1000 eV": 2.31}, "its_peak": {"eV": 94, "Å²": 6.92}, "BEB_rate_coefficient_for_Maxwellian_electrons_m³_per_s": {"kT = 2 eV": {"value": 7.6e-17, "with_the_methods'_highest_and_lowest_ionisation_energies": [6.8e-17, 8.6e-17]}, "kT = 3 eV": {"value": 7.6e-16, "with_the_methods'_highest_and_lowest_ionisation_energies": [7.1e-16, 8.3e-16]}, "kT = 5 eV": {"value": 5.9e-15, "with_the_methods'_highest_and_lowest_ionisation_energies": [5.7e-15, 6.2e-15]}, "kT = 10 eV": {"value": 3.7e-14, "with_the_methods'_highest_and_lowest_ionisation_energies": [3.6e-14, 3.8e-14]}}, "on_G₀W₀'s_levels": {"G₀W₀_levels_[binding_eV,kinetic_eV,electrons,make-up]": [[11.8, 67.4, 4, "89% O 2p"], [12.0, 66.2, 2, "99% O 2p"], [15.5, 35.0, 2, "46% C 2p, 31% H 1s"], [16.2, 35.4, 2, "51% C 2p, 31% H 1s"], [18.0, 66.5, 2, "51% O 2p, 26% O 2s"], [18.5, 57.6, 2, "37% O 2p, 21% N 2p"], [18.6, 44.4, 2, "48% N 2p, 31% O 2p"], [21.0, 63.4, 2, "26% O 2s"], [26.3, 47.9, 2, "34% C 2s, 29% N 2p"], [32.5, 78.2, 2, "56% O 2s, 38% N 2p"], [37.9, 69.8, 2, "39% N 2s, 38% O 2s"], [281.5, 435.4, 2, "99% C 1s", "DFT's"], [399.0, 601.5, 2, "100% N 1s", "DFT's"], [523.9, 793.8, 4, "100% O 1s", "DFT's"]], "BEB_cross_section_Å²": {"12 eV": 0.0251, "15 eV": 0.531, "20 eV": 1.73, "30 eV": 4.1, "50 eV": 6.49, "70 eV": 7.3, "100 eV": 7.48, "200 eV": 6.4, "500 eV": 3.98, "1000 eV": 2.47}, "its_peak": {"eV": 92, "Å²": 7.5}, "BEB_rate_coefficient_for_Maxwellian_electrons_m³_per_s": {"kT = 2 eV": 7.3e-17, "kT = 3 eV": 7.8e-16, "kT = 5 eV": 6.3e-15, "kT = 10 eV": 4e-14}, "agreement": "Its first level, at 11.66 eV, is 2% above ωB97M-V's vertical ionisation energy. Its peak is 8% above that on Hartree–Fock's levels, and its rate at kT = 3 eV is 2% above theirs."}, "in_ωB97M-V": {"dipole_moment_D": 3.62, "mean_polarisability_Å³": 4.78}, "atoms_in_ωB97X-D3(BJ)_Å": "C 0.000 0.000 0.000; N 1.469 0.215 -0.155; O 2.201 -0.461 0.535; O 1.828 1.028 -0.979; H -0.507 0.912 -0.301; H -0.191 -0.270 1.035; H -0.263 -0.824 -0.663", "run_times": ["ωB97X-D3(BJ) relaxations of a neutral species, with its vibrations, and its single points in four functionals and with spin–orbit coupling, and its ions at that structure, its Hartree–Fock orbitals and its dipole in small fields, in PySCF (7 atoms): 252 s on 4 vCPUs (AMD EPYC).", "ωB97X-D3(BJ) single points of a neutral and its cation, with the neutral's Hartree–Fock orbitals and G0W0 levels, in PySCF (7 atoms): 19 s on 4 vCPUs (AMD EPYC)."]}